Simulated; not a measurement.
{"formula": "BaAlTaO5", "space_group": "C2/c", "property": "electronic permittivity and Born charges", "method": {"name": "HSE06 perturbation theory, with the ions held, on the structure from r²SCAN", "program": "dft", "known_error": "In our tests of HSE06 on 19 crystals without moments, the electronic permittivity was typically 2% from the measured one, and at worst 35% too low."}, "notes": ["The indices and the reflectance, at normal incidence, hold well below the gap and above the vibrations, and the polarisability is by Clausius and Mossotti's relation. A single permittivity is a mean over directions, and the single index and the reflectance follow from the mean electronic permittivity. The principal indices are listed lowest first, and the birefringence is their spread.", "Tensors have x along a and y in the plane of a and b, and a Born tensor is that of the atom at its site's listed position, with a row for each direction of the field. An element's sites are numbered in the structure's order.", "The structure's stability wasn't tested in HSE06.", "The values leave out spin–orbit coupling.", "The remaining notes are on the crystal's structure and ground state.", "In a wide-gap oxide of Ti, V, Nb, Ta, Mo or W, the gap in r²SCAN is typically 0 to 15% below the measured edge of absorption, by our tests."], "values": {"electronic_permittivity": 3.6, "refractive_index": 1.9, "principal_refractive_indices": [1.878, 1.888, 1.929], "birefringence": 0.05, "reflectance_below_the_gap": 0.096, "electronic_polarisability_Å3_per_formula_unit": 12.5, "electronic_permittivity_tensor": [[3.53, 0, -0.02], [0, 3.56, 0], [-0.02, 0, 3.72]], "born_charges_e": [{"site": "Ba", "mean": 2.67, "tensor": [[2.69, 0, 0.31], [0, 2.94, 0], [0.38, 0, 2.37]]}, {"site": "Al", "mean": 3.12, "tensor": [[2.99, 0, 0.5], [0, 3.51, 0], [-0.05, 0, 2.86]]}, {"site": "Ta", "mean": 6.74, "tensor": [[6.39, 0.02, -0.72], [0.34, 5.89, 0.07], [-0.47, 0.76, 7.93]]}, {"site": "O1", "mean": -2.96, "tensor": [[-1.92, 0, 1.88], [0, -1.8, 0], [1.76, 0, -5.15]]}, {"site": "O2", "mean": -2.35, "tensor": [[-1.88, -0.05, -0.03], [-0.05, -3.1, -0.67], [0.05, -0.69, -2.08]]}, {"site": "O3", "mean": -2.43, "tensor": [[-3.2, -0.66, -0.96], [-0.67, -2.17, -0.3], [-0.87, -0.34, -1.93]]}]}, "structure": {"cell": {"a": 7.047, "b": 9.353, "c": 7.521, "beta": 114.51}, "sites": [["Ba", "4e", 0, 0.3323, 0.25], ["Al", "4e", 0, 0.6897, 0.25], ["Ta", "4a", 0, 0, 0], ["O", "4e", 0, 0.056, 0.25], ["O", "8f", 0.0854, 0.1986, 0.6051], ["O", "8f", 0.2043, 0.4282, 0.8985]], "relaxed_in": "r²SCAN", "starting_structure": "a calculated one from the Alexandria database"}, "ground_state": {"method": "r²SCAN", "program": "dft", "energy_above_hull_meV_per_atom": 39, "magnetic_order": "none"}, "run_times": {"this_property": ["HSE06 single point (16 atoms, 16 k-points): 20 s on 16 vCPUs (Intel Xeon).", "HSE06 DFPT permittivity and Born charges with their ground state (16 atoms, 16 k-points, further k-points of its own for the field's response): 2.1 min on 16 vCPUs (Intel Xeon).", "Together these used 40 vCPU-minutes."]}}